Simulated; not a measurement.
{"formula": "SrAlO(BO3)", "space_group": "Pccn", "property": "refractive index and optical absorption", "method": {"name": "r²SCAN by independent particles, moved to HSE06's gap, without excitons, local fields, phonons or spin–orbit coupling", "program": "dft", "known_error": "In our tests on 54 crystals with direct gaps over 1.2 eV, it missed the refractive index measured below the gap by 3% on average, while Abbe numbers were about a quarter too high, and absorption near the edge was often only half the measured."}, "notes": ["The onsets share the error of HSE06's gap. In our tests on 19 crystals other than halides to which it gave over 6 eV, HSE06 missed the measured gap, mostly an edge of absorption, by 0.65 eV on average, and was usually too narrow.", "The remaining notes are on the crystal's structure and ground state.", "The gap in r²SCAN is typically 20 to 30% too narrow, by our tests."], "caution": "The crystal's structure or ground state is in some doubt; see the notes after the results.", "values": {"refractive_index_at_long_wavelengths": 1.62, "electronic_permittivity": 2.62, "refractive_index_at_589_nm": 1.63, "refractive_index_at_589_nm_by_polarisation": {"along a": 1.64, "along b": 1.64, "along c": 1.62}, "birefringence_at_long_wavelengths": 0.016, "birefringence_at_589_nm": 0.017, "abbe_number": 65, "onset_of_direct_absorption_at_1_per_μm_eV": 6.69, "onset_above_band_gap_eV": 0.65, "onset_of_direct_absorption_at_10_per_μm_eV": 7.66, "direct_absorption_at_589_nm_per_μm": 0, "efficiency_of_an_ideal_solar_cell_0.5_μm_thick_by_direct_absorption_percent": 0.0}, "structure": {"cell": {"a": 8.894, "b": 14.256, "c": 5.799}, "sites": [["Sr", "8e", 0.081, 0.1508, 0.2102], ["Al", "8e", 0.2091, 0.5712, 0.6282], ["B", "8e", 0.0977, 0.0873, 0.7136], ["O", "8e", 0.0262, 0.5384, 0.7188], ["O", "8e", 0.1164, 0.1801, 0.7629], ["O", "8e", 0.1965, 0.6244, 0.3571], ["O", "8e", 0.2093, 0.0429, 0.5856]], "relaxed_in": "r²SCAN", "starting_structure": "a calculated one from the Materials Project"}, "ground_state": {"method": "r²SCAN", "program": "dft", "energy_above_hull_meV_per_atom": 70, "magnetic_order": "none"}, "notes_on_the_results": {"notes": ["Every transition is moved up by 1.09 eV, which makes the least direct gap 6.06 eV, as in HSE06. That is also its band gap, to within 0.02 eV.", "The transition across r²SCAN's least direct gap, at Γ, is forbidden or nearly so: its Kane energy 2|p|²/m is under 0.01 eV. The first transition at that point whose mean Kane energy is 1 eV or more lies 0.83 eV higher.", "Direct absorption that is under 1 per μm, but can still matter in a thick piece, begins at the least direct gap of 6.06 eV.", "Some polarisation reaches 1 per μm at 6.56 eV, and at 7.07 eV all of them do, a spread of 0.51 eV. By axis, it is first reached at 6.56 eV along a, 6.80 eV along b and 7.07 eV along c.", "Up to 13 eV, the mean ε₂, smoothed, has a peak of 3.2 at 10.6 eV.", "The remaining notes are on the crystal's structure and ground state.", "The crystal's relaxation moved far from the starting structure.", "Another structure of this formula, one from OQMD in space group Pccn too but with its atoms arranged differently, lies 69 meV per atom below the crystal."]}, "run_times": {"this_property": ["HSE06 single point with band energies (56 atoms, 8 k-points, bands at 4 k-points): 33 s on 32 vCPUs (AMD EPYC).", "r²SCAN single point with independent-particle optics, 2 runs (56 atoms, 24 k-points): 25 s (1 k-point for the optics, 142 empty bands) and 6.9 min (200 empty bands) on 16 vCPUs (AMD EPYC).", "Together these used 2.2 vCPU-hours."]}}